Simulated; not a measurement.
{"formula": "CsPSeS2", "space_group": "Immm", "property": "refractive index and optical absorption", "method": {"name": "r²SCAN+rVV10 by independent particles, moved to HSE06's gap, without excitons, local fields, phonons or spin–orbit coupling", "program": "dft", "known_error": "In our tests on 54 crystals with direct gaps over 1.2 eV, it missed the refractive index measured below the gap by 3% on average, while Abbe numbers were about a quarter too high, and absorption near the edge was often only half the measured."}, "notes": ["Local fields, which are strong in a molecule or a molecular ion, would lower the index most along its bonds, and can halve the birefringence.", "The onsets share the error of HSE06's gap. In our tests on 150 semiconductors to which it gave 1 to 4 eV, HSE06 missed the measured gap by 0.3 eV on average, and was up to about 1 eV too narrow in ionic ones.", "Coordinates of k are in the reciprocal axes of the conventional cell.", "The remaining notes are on the crystal's structure and ground state.", "The gap in r²SCAN+rVV10 is typically 20 to 30% too narrow, by our tests."], "structure": {"cell": {"a": 7.272, "b": 8.601, "c": 9.633}, "sites": [["Cs", "4g", 0, 0.2681, 0], ["P", "4i", 0, 0, 0.3364], ["Se", "4h", 0, 0.1964, 0.5], ["S", "8m", 0.2339, 0, 0.2314]], "relaxed_in": "r²SCAN+rVV10", "starting_structure": "a calculated one, made by putting other elements into a structure from the Materials Project or the Crystallography Open Database and relaxing it with the learned potential PET-OMat"}, "values": {"refractive_index_at_long_wavelengths": 2.13, "electronic_permittivity": 4.54, "refractive_index_at_589_nm": 2.26, "refractive_index_at_589_nm_by_polarisation": {"along a": 2.28, "along b": 2.15, "along c": 2.35}, "birefringence_at_long_wavelengths": 0.172, "birefringence_at_589_nm": 0.201, "abbe_number": null, "onset_of_direct_absorption_at_1_per_μm_eV": 2.62, "onset_above_band_gap_eV": 0.14, "onset_of_direct_absorption_at_10_per_μm_eV": 3.04, "direct_absorption_at_589_nm_per_μm": 0, "efficiency_of_an_ideal_solar_cell_0.5_μm_thick_by_direct_absorption_percent": 10.0}, "ground_state": {"method": "r²SCAN+rVV10", "program": "dft", "energy_above_hull_meV_per_atom": 5, "magnetic_order": "none"}, "notes_on_the_results": {"notes": ["Every transition is moved up by 0.74 eV, which makes the least direct gap 2.51 eV, as in HSE06. The band gap in HSE06 is 2.48 eV, and without phonons nothing is absorbed between the two.", "The transition across r²SCAN+rVV10's least direct gap, at a point near k = (0, 0, 0.25), is weak: its Kane energy 2|p|²/m is 0.02 eV, as a mean over polarisations (0.06 along a, 0.00 along b and 0.00 along c). The first transition at that point whose mean Kane energy is 1 eV or more lies 1.32 eV higher.", "Some polarisation reaches 1 per μm at 2.59 eV, and at 2.83 eV all of them do, a spread of 0.24 eV. By axis, it is first reached at 2.59 eV along a, 2.70 eV along b and 2.83 eV along c.", "Up to 10 eV, the mean ε₂, smoothed by 0.1 eV, has peaks of 2.0 at 3.2 eV, 3.5 at 4.6 eV, 3.7 at 6.1 eV and 8.4 at 8.2 eV.", "The mean index rises by 0.1780 from 656 to 486 nm, for an Abbe number of 7.1, which doesn't count, since the crystal absorbs at or near those wavelengths.", "Sunlight (AM1.5G) offers 6.4 mA/cm² above the band gap of 2.48 eV, of which a film 500 nm thick on a mirror, with no reflection at its front, absorbs 5.0. With only the radiative loss of a perfect absorber with that gap, a film's efficiency would be 10.0%."]}, "run_times": {"this_property": ["HSE06 single point with band energies (10 atoms, 45 k-points, bands at 7 k-points): 22 s on 16 vCPUs (Intel Xeon).", "r²SCAN+rVV10 single point with independent-particle optics (10 atoms, 72 k-points, 36-point k-mesh for the optics, 96 bands, k·p interpolation between the k-points): 42 s on 4 vCPUs (Intel Xeon).", "r²SCAN+rVV10 single point with independent-particle optics (10 atoms, 72 k-points, 1 k-point for the optics, 20 empty bands): 24 s on 4 vCPUs (Intel Xeon).", "Together these used 10 vCPU-minutes."]}}